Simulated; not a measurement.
{"formula": "CaCrP2O7", "space_group": "P-1", "property": "orbital make-up of the electronic states", "method": {"name": "r²SCAN+U (U = 1 eV on Cr), with Löwdin's projections of the states", "program": "our DFT code", "known_error": "In our tests on eleven compounds of Cr to Ni, VASP's U, which acts on other orbitals than our DFT code's, gave the d states 1 to 9 points more of the valence edge, in one made the lowest empty state another band's, and moved the d states' centre up by up to 0.4 eV and the anion's p down by up to 0.6 in the five where those were compared, while another choice of orbitals often changes a share by 10 to 60% of itself."}, "notes": ["Our DFT code projects the states on free atoms' orbitals, made orthogonal by Löwdin's method, and our own script averages over energy, so counts and shares are approximate.", "A shell's centre is the mean energy of the middle 80% of its filled states, over all its element's atoms, and its marks are the means around their 10% and 90% points. Its count includes its share of the bonds, so a formally empty shell has one too.", "What a shell has below the lowest energy that is counted, as in the 2s bands of N, O and F, is left out, so its count can be short.", "Energies are from the valence-band top, and states are counted down to −12 eV. A shell may have gaps between its marks, so its centre is a mean and needn't be a level. Weight in a distant band can pull a mark far out, and the centre too.", "The U lowers the filled states of the shell that it acts on and raises the empty ones, so these figures depend on its size.", "The shares of the highest filled and the lowest empty state are means over any states that are degenerate with them. Those within 0.3 eV can differ, since a flatter band nearby can outweigh that state.", "The rest of the states lies in shells that aren't named, such as most elements' outer s, or in no orbital, as between the atoms. Most metals' empty p shells aren't projected on, so their neighbours' counts and shares take in part of that weight.", "The empty d shell of Ca is projected on for the shares, and not for the counts.", "The d shell of Ca is wide enough to take in part of the neighbours' states, so its weight in the filled states can be too high.", "The remaining notes are on the crystal's structure and ground state.", "In our tests on oxides, the gap in r²SCAN with a U missed measured ones by 0.5 eV on average, and was about as often too wide as too narrow.", "r²SCAN+U can choose the wrong magnetic order, or give one to a crystal that really has none."], "caution": "The crystal's structure or ground state is in some doubt; see the notes after the results.", "values": {"filled_shells": {"Cr 3d": {"electrons_per_atom": 4.4, "centre_eV": -1.49, "lower_mark_eV": -5.7, "upper_mark_eV": -0.1}, "P 3p": {"electrons_per_atom": 1.0, "centre_eV": -7.42, "lower_mark_eV": -8.8, "upper_mark_eV": -4.9}, "O 2p": {"electrons_per_atom": 4.9, "centre_eV": -5.29, "lower_mark_eV": -8.3, "upper_mark_eV": -3.2}}, "shares_within_0.3_eV_of_the_valence_band_top_percent": {"Cr 3d": 79, "O 2p": 13, "P 3p": 1, "the rest": 7}, "shares_within_0.3_eV_of_the_conduction_band_bottom_percent": {"Cr 3d": 76, "O 2p": 10, "P 3p": 2, "Ca 3d": 1, "the rest": 11}, "shares_of_the_highest_filled_state_percent": {"Cr 3d": 78, "O 2p": 14, "the rest": 7}, "shares_of_the_lowest_empty_state_percent": {"Cr 3d": 78, "O 2p": 7, "P 3p": 2, "Ca 3d": 1, "the rest": 12}, "other_spins_edge_below_the_valence_band_top_eV": 2.71, "other_spins_edge_above_the_conduction_band_bottom_eV": 1.17, "top_and_bottom_have_opposite_spins": false}, "structure": {"cell": {"a": 6.398, "b": 6.45, "c": 7.052, "alpha": 67.43, "beta": 84.96, "gamma": 82.29}, "sites": [["Ca", "2i", 0.151, 0.226, 0.353], ["Cr", "2i", 0.333, 0.3988, 0.7388], ["P", "2i", 0.1611, 0.7359, 0.2377], ["P", "2i", 0.3638, 0.8656, 0.8227], ["O", "2i", 0.0136, 0.4004, 0.7714], ["O", "2i", 0.0908, 0.8848, 0.3562], ["O", "2i", 0.2211, 0.8999, 0.0118], ["O", "2i", 0.2524, 0.7138, 0.7544], ["O", "2i", 0.3516, 0.5625, 0.3227], ["O", "2i", 0.357, 0.109, 0.6641], ["O", "2i", 0.4169, 0.2329, 0.1031]], "relaxed_in": "r²SCAN+U (U = 1 eV on Cr)", "starting_structure": "a calculated one from the Materials Project"}, "ground_state": {"method": "r²SCAN+U", "program": "our DFT code", "energy_above_hull_meV_per_atom": 26, "magnetic_order": "ferromagnetic", "kind_of_order_is_decided_in_this_method": false}, "notes_on_the_results": {"notes": ["The remaining notes are on the crystal's structure and ground state.", "Another structure of this formula, a measured one (COD 1534853) in space group P-1 too but with its atoms arranged differently, lies 10 meV per atom below the crystal.", "The magnetic order is undecided, since the lowest states are too close to rank with confidence.", "The electrons with a U may settle in several states, and this is the lowest that a search found in this cell."]}, "run_times": {"this_property": ["Our DFT code, r²SCAN+U single point with density of states, 2 runs (22 atoms, 80 k-points, 810-point k-mesh for the density of states, spin-polarised): 2.2 to 2.4 min each on 16 vCPUs (AMD EPYC).", "Of these, the runs added for the analysis of the shells (methods run: r²SCAN+U) used 35 vCPU-minutes.", "Of these, the runs added for the analysis of the band edges (methods run: r²SCAN+U) used 38 vCPU-minutes.", "A calculation may also rest on runs that weren't added for it."]}}